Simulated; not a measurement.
{"formula": "C6H16FeN2O6P2", "space_group": "P-1", "property": "Mössbauer parameters", "of": {"nucleus": "57Fe"}, "method": {"name": "r²SCAN+rVV10", "program": "dft", "known_error": "In our tests its isomer shifts missed 37 measured ones by 0.07 mm/s on average, and its splittings were typically a quarter off, but far more in FeSi, FeP and FeSe and where d orbitals are nearly degenerate."}, "notes": ["The parameters are for atoms at rest. Velocities are for the γ ray of 14.41 keV. The splitting has the sign of eQVzz, for the excited level's tabulated quadrupole moment Q of +160 mb (Stone, IAEA, INDC(NDS)-0833, 2021).", "The isomer shift is against α-iron, at room temperature, from the density at the nucleus by a straight line that is fitted to the measured shifts of 37 sites.", "The remaining notes are on the crystal's structure and ground state.", "In a crystal of molecules, the gap in r²SCAN+rVV10 was typically 35 to 45% narrower than by G₀W₀ in our tests."], "values": {"sites": {"Fe": {"isomer_shift_mm_per_s": -0.26, "quadrupole_splitting_mm_per_s": -0.57, "Vzz_1e21_V_per_m2": -3.26, "asymmetry": 0.6, "Vzz_axis": "at 71° to its shortest bond (to N)"}}}, "structure": {"cell": {"a": 7.412, "b": 8.525, "c": 10.835, "alpha": 96.17, "beta": 104.46, "gamma": 110.45}, "sites": [["N", "2i", 0.1447, 0.3732, 0.0236], ["N", "2i", 0.265, 0.117, 0.9094], ["H", "2i", 0.0044, 0.6111, 0.4659], ["H", "2i", 0.0788, 0.9102, 0.4478], ["H", "2i", 0.116, 0.5761, 0.3453], ["H", "2i", 0.1186, 0.7512, 0.7026], ["H", "2i", 0.1662, 0.2097, 0.4314], ["H", "2i", 0.2193, 0.6745, 0.8844], ["H", "2i", 0.1771, 0.166, 0.1732], ["H", "2i", 0.3066, 0.8817, 0.4552], ["H", "2i", 0.3087, 0.7324, 0.174], ["H", "2i", 0.3733, 0.1786, 0.6294], ["H", "2i", 0.3858, 0.5116, 0.5999], ["H", "2i", 0.3654, 0.1919, 0.3218], ["H", "2i", 0.36, 0.9197, 0.1109], ["H", "2i", 0.4542, 0.7068, 0.8583], ["H", "2i", 0.3934, 0.9365, 0.7071], ["H", "2i", 0.542, 0.4627, 0.7303], ["Fe", "2i", 0.167, 0.2607, 0.9015], ["C", "2i", 0.031, 0.6468, 0.3764], ["C", "2i", 0.1479, 0.8401, 0.3976], ["C", "2i", 0.2031, 0.1306, 0.2682], ["C", "2i", 0.2903, 0.6528, 0.811], ["C", "2i", 0.3446, 0.8699, 0.1981], ["C", "2i", 0.3886, 0.4191, 0.6625], ["P", "2i", 0.1261, 0.8948, 0.2364], ["P", "2i", 0.2107, 0.4191, 0.7565], ["O", "2i", 0.0903, 0.186, 0.3382], ["O", "2i", 0.1219, 0.4431, 0.1161], ["O", "2i", 0.2432, 0.733, 0.7053], ["O", "2i", 0.3313, 0.2578, 0.5798], ["O", "2i", 0.3081, -0.0033, 0.919], ["O", "2i", 0.474, 0.0504, 0.6953]], "relaxed_in": "r²SCAN+rVV10", "starting_structure": "a measured one from the Crystallography Open Database"}, "ground_state": {"method": "r²SCAN+rVV10", "program": "dft", "energy_above_hull_meV_per_atom": 426, "magnetic_order": "none"}, "notes_on_the_results": {"notes": ["By Löwdin's projections, Fe's d orbitals hold 6.88 electrons, and dxy + dx²−y² − (dxz + dyz)/2 − dz² is −0.38, with z along the axis of Vzz. These counts move charge from anions to cations, so they compare only between sites with like neighbours, and to about 0.03 electron. A positive imbalance makes Vzz more positive, but uneven p orbitals, which aren't counted, often outweigh it.", "The remaining notes are on the crystal's structure and ground state.", "Its volume ends 7% smaller than in the measured structure from which it began. The calculation leaves out thermal and zero-point expansion."]}, "run_times": {"this_property": ["r²SCAN+rVV10 single point with electric field gradients (66 atoms, 75 k-points): 51 s on 16 vCPUs (Intel Xeon).", "r²SCAN+rVV10 single point (66 atoms, 75 k-points): 89 s on 16 vCPUs (Intel Xeon).", "Together these used 37 vCPU-minutes."]}}